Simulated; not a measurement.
{"material": "amorphous Al₂Zr₂O₇ on 3C-SiC", "family": "amorphous insulators on silicon, germanium and other cubic channels", "design": {"channel": "3C-SiC", "host": "Al", "guest": "Zr", "share": 0.5, "nitrogen": 0}, "what": "one periodic stack of amorphous Al₂Zr₂O₇ and 3C-SiC(001), with two interfaces", "formula": "Al16Zr16C60O76Si70", "method": "A stack is periodic, with two abrupt interfaces on 3C-SiC(001), and has no native oxide, interlayer, hydrogen or fixed charge. Both of the channel's faces end in Si. The insulator has just enough extra anions to take the electrons of the faces' cut bonds. The insulator was melted and quenched between the faces by the learned potential PET-MAD, with every mass set to 25 u, under restraints that keep the channel whole, its back bonds free of anions, the anions apart and the film unpolarised. Then r²SCAN relaxed it for up to about eight steps at one k-point, with the channel's inner planes held, and lined up the two sides by the potentials at their atoms. The insulator's edges are medians over 6 cells of the glass alone, which PET-MAD quenched and r²SCAN relaxed. They are from PBE0 with 1/ε∞ of exact exchange, in one snapshot of PET-MAD's zero-point and 300 K vibrations. The channel's edges are HSE06's at r²SCAN's lattice, with the valence edge raised as spin–orbit coupling raises r²SCAN's. The code is our DFT code, but for the channel's lattice and spin–orbit shift and the glass's ε∞, which are VASP's.", "check_against_measurements": {"summary": "This method failed its check, against internal photoemission from one group on 12 channels and photoemission from seven groups on silicon. Between channels, a change in the insulator's conduction edge over the channel's valence edge was 0.68 eV off (root mean square), where 0.5 was allowed and predicting no change gives 0.70. A change of insulator was 0.69 eV off for electrons, against 0.64, and 0.87 for holes, against 0.92. Without silica, both were about twice as far off as predicting no change. Against internal photoemission, the conduction edges of insulators other than silica lay 0.5 eV too low on silicon, on average, and 0.5 eV too high on germanium. Barriers for holes were 0.7 eV too high on average, and Al₂O₃'s and HfO₂'s on silicon 0.9 to 2.3 eV too high. Nine of the alloy channels weren't compared, SiGe among them. The channel's gap, which the barrier for electrons subtracts, is unchecked, as are the density, the permittivity and the bonds.", "properties": {}}, "caveats": ["The potential feels no long-range field, and it sets where the ions near the interface end up, and so the interface's dipole. Melting eight pairs again in r²SCAN moved their mean barriers by up to 0.7 eV, and the standard errors leave that out.", "A stack has a gap if r²SCAN gives it over 0.3 eV at its one k-point. The others are averaged in, and the mean is unsound if they are the majority.", "By our own rule, a cell is partly crystallised if its cations' strongest Bragg peak is over half a perfect crystal's. Glassy ones have 0.15 to 0.4 of it, and some lie between.", "The hybrid's gaps of these glasses can miss those of real films by about 2 eV either way. Silica's is 9.9 eV against a measured 8.9 (Afanas'ev and Stesmans, 2000)."], "this_stack": {"electron_barrier_ev": 2.664, "hole_barrier_ev": 1.447, "r2scan_gap_at_one_k_point_ev": 2.701}, "mean_of_all_stacks": {"electron_barrier_ev": 2.325, "hole_barrier_ev": 1.788, "percent_with_a_gap": 100.0}, "partly_crystallised": false, "strongest_bragg_peak_of_the_cations": 0.288, "mean_atom_of_the_channel_faces": {"bonds_to_insulator_anions": 2.05, "bonds_to_insulator_cations": 0.0, "bonds_along_the_face": 0.0, "share_with_under_four_bonds": 0.0}, "largest_force_left_ev_angstrom": 0.068, "quench_ps": 14.4, "structure_from_learned_potential": {"lattice_angstrom": [[8.708, 4.354, 0.0], [-4.354, 8.708, 0.0], [0.0, 0.0, 29.902]], "sites_fractional": [["Si", 0.9677, 0.9992, 0.4468], ["Si", 0.327, 0.1106, 0.4409], ["Si", 0.1943, 0.3983, 0.4348], ["Si", 0.478, 0.4929, 0.431], ["Si", 0.4009, 0.8027, 0.4324], ["Si", 0.681, 0.8976, 0.4331], ["Si", 0.6126, 0.2066, 0.4341], ["Si", 0.9007, 0.3037, 0.436], ["Si", 0.7796, 0.6056, 0.4443], ["Si", 0.11, 0.7029, 0.4332], ["C", 0.2525, 0.2473, 0.4015], ["C", 0.3506, 0.9564, 0.4009], ["C", 0.4429, 0.6506, 0.3977], ["C", 0.548, 0.349, 0.398], ["C", 0.6499, 0.0518, 0.3986], ["C", 0.7442, 0.7473, 0.4016], ["C", 0.8445, 0.4572, 0.4037], ["C", 0.9486, 0.1464, 0.4036], ["C", 0.0483, 0.8594, 0.4044], ["C", 0.1506, 0.5507, 0.3989], ["Si", 0.1005, 0.1958, 0.3658], ["Si", 0.1981, 0.9062, 0.3654], ["Si", 0.2968, 0.5997, 0.3618], ["Si", 0.3982, 0.2977, 0.3631], ["Si", 0.4994, 0.0018, 0.363], ["Si", 0.5982, 0.6981, 0.3632], ["Si", 0.6999, 0.4027, 0.3642], ["Si", 0.8019, 0.0993, 0.3639], ["Si", 0.8983, 0.8004, 0.3655], ["Si", 0.9955, 0.5019, 0.3648], ["C", 0.15, 0.05, 0.3276], ["C", 0.45, 0.15, 0.3276], ["C", 0.35, 0.45, 0.3276], ["C", 0.65, 0.55, 0.3276], ["C", 0.55, 0.85, 0.3276], ["C", 0.85, 0.95, 0.3276], ["C", 0.75, 0.25, 0.3276], ["C", 0.05, 0.35, 0.3276], ["C", 0.95, 0.65, 0.3276], ["C", 0.25, 0.75, 0.3276], ["Si", 0.0, 0.0, 0.2912], ["Si", 0.3, 0.1, 0.2912], ["Si", 0.2, 0.4, 0.2912], ["Si", 0.5, 0.5, 0.2912], ["Si", 0.4, 0.8, 0.2912], ["Si", 0.7, 0.9, 0.2912], ["Si", 0.6, 0.2, 0.2912], ["Si", 0.9, 0.3, 0.2912], ["Si", 0.8, 0.6, 0.2912], ["Si", 0.1, 0.7, 0.2912], ["C", 0.25, 0.25, 0.2548], ["C", 0.35, 0.95, 0.2548], ["C", 0.45, 0.65, 0.2548], ["C", 0.55, 0.35, 0.2548], ["C", 0.65, 0.05, 0.2548], ["C", 0.75, 0.75, 0.2548], ["C", 0.85, 0.45, 0.2548], ["C", 0.95, 0.15, 0.2548], ["C", 0.05, 0.85, 0.2548], ["C", 0.15, 0.55, 0.2548], ["Si", 0.1, 0.2, 0.2184], ["Si", 0.2, 0.9, 0.2184], ["Si", 0.3, 0.6, 0.2184], ["Si", 0.4, 0.3, 0.2184], ["Si", 0.5, 1.0, 0.2184], ["Si", 0.6, 0.7, 0.2184], ["Si", 0.7, 0.4, 0.2184], ["Si", 0.8, 0.1, 0.2184], ["Si", 0.9, 0.8, 0.2184], ["Si", 1.0, 0.5, 0.2184], ["C", 0.15, 0.05, 0.182], ["C", 0.45, 0.15, 0.182], ["C", 0.35, 0.45, 0.182], ["C", 0.65, 0.55, 0.182], ["C", 0.55, 0.85, 0.182], ["C", 0.85, 0.95, 0.182], ["C", 0.75, 0.25, 0.182], ["C", 0.05, 0.35, 0.182], ["C", 0.95, 0.65, 0.182], ["C", 0.25, 0.75, 0.182], ["Si", 0.0, 0.0, 0.1456], ["Si", 0.3, 0.1, 0.1456], ["Si", 0.2, 0.4, 0.1456], ["Si", 0.5, 0.5, 0.1456], ["Si", 0.4, 0.8, 0.1456], ["Si", 0.7, 0.9, 0.1456], ["Si", 0.6, 0.2, 0.1456], ["Si", 0.9, 0.3, 0.1456], ["Si", 0.8, 0.6, 0.1456], ["Si", 0.1, 0.7, 0.1456], ["C", 0.25, 0.25, 0.1092], ["C", 0.35, 0.95, 0.1092], ["C", 0.45, 0.65, 0.1092], ["C", 0.55, 0.35, 0.1092], ["C", 0.65, 0.05, 0.1092], ["C", 0.75, 0.75, 0.1092], ["C", 0.85, 0.45, 0.1092], ["C", 0.95, 0.15, 0.1092], ["C", 0.05, 0.85, 0.1092], ["C", 0.15, 0.55, 0.1092], ["Si", 0.1003, 0.2025, 0.0735], ["Si", 0.1982, 0.9019, 0.0741], ["Si", 0.2937, 0.6006, 0.0718], ["Si", 0.4021, 0.3008, 0.0707], ["Si", 0.5032, 0.0007, 0.073], ["Si", 0.6, 0.7001, 0.0746], ["Si", 0.6967, 0.3987, 0.0717], ["Si", 0.7971, 0.1019, 0.0728], ["Si", 0.9011, 0.8003, 0.0735], ["Si", 0.0038, 0.5016, 0.0715], ["C", 0.1498, 0.052, 0.0382], ["C", 0.4602, 0.1472, 0.0333], ["C", 0.3413, 0.4517, 0.0338], ["C", 0.648, 0.5538, 0.0379], ["C", 0.5504, 0.8479, 0.0381], ["C", 0.8487, 0.9513, 0.038], ["C", 0.7461, 0.2486, 0.0326], ["C", 0.0526, 0.3495, 0.0352], ["C", 0.9534, 0.654, 0.0349], ["C", 0.244, 0.7559, 0.0364], ["Si", 0.9938, 0.0187, 0.0031], ["Si", 0.3051, 0.086, 0.0031], ["Si", 0.2021, 0.3681, 0.9941], ["Si", 0.4897, 0.5269, 0.003], ["Si", 0.3968, 0.806, 0.0029], ["Si", 0.7055, 0.8814, 0.0038], ["Si", 0.6124, 0.1765, 0.9907], ["Si", 0.9003, 0.306, 0.0005], ["Si", 0.8003, 0.5963, 0.0023], ["Si", 0.0913, 0.7354, 0.9975], ["O", 0.2145, 0.0114, 0.6999], ["O", 0.4609, 0.6756, 0.5334], ["Al", 0.512, 0.7975, 0.6736], ["Al", 0.9558, 0.6442, 0.521], ["O", 0.4498, 0.3557, 0.6164], ["Al", 0.4545, 0.7588, 0.7761], ["O", 0.1287, 0.6677, 0.9511], ["O", 0.3759, 0.3616, 0.8893], ["O", 0.3817, 0.1021, 0.5857], ["O", 0.3968, 0.2193, 0.8008], ["O", 0.1794, 0.293, 0.544], ["Zr", 0.6858, 0.0399, 0.692], ["O", 0.4024, 0.7648, 0.625], ["O", 0.9503, 0.0798, 0.582], ["O", 0.9993, 0.382, 0.6111], ["O", 0.4395, 0.0811, 0.8759], ["O", 0.0014, 0.035, 0.4991], ["O", 0.6109, 0.5436, 0.4586], ["O", 0.2644, 0.22, 0.9746], ["Zr", 0.6794, 0.6709, 0.8597], ["O", 0.1532, 0.8754, 0.8616], ["O", 0.7529, 0.7409, 0.9757], ["O", 0.6324, 0.4873, 0.8798], ["O", 0.1597, 0.2586, 0.8561], ["O", 0.3918, 0.9172, 0.8006], ["Al", 0.712, 0.6727, 0.6209], ["O", 0.8479, 0.4525, 0.9755], ["Al", 0.2864, 0.7183, 0.5259], ["Al", 0.8328, 0.449, 0.59], ["Zr", 0.3929, 0.5371, 0.6375], ["O", 0.1465, 0.1609, 0.628], ["O", 0.0486, 0.3522, 0.46], ["O", 0.6806, 0.8249, 0.7021], ["Al", 0.1112, 0.4487, 0.5631], ["O", 0.9754, 0.657, 0.4609], ["O", 0.2846, 0.8848, 0.5483], ["O", 0.771, 0.6435, 0.499], ["Zr", 0.377, 0.3905, 0.7538], ["Zr", 0.8607, 0.0463, 0.8146], ["O", 0.9829, 0.3637, 0.6952], ["O", 0.8686, 0.5907, 0.6347], ["O", 0.597, 0.8239, 0.8924], ["Zr", 0.1659, 0.099, 0.55], ["O", 0.5793, 0.624, 0.6595], ["Al", 0.497, 0.0694, 0.7951], ["Al", 0.2477, 0.6817, 0.7311], ["O", 0.6273, 0.7314, 0.7929], ["O", 0.8421, 0.0217, 0.8778], ["Al", 0.5413, 0.3753, 0.9127], ["O", 0.2424, 0.0796, 0.4842], ["Al", 0.7587, 0.7446, 0.7494], ["O", 0.1982, 0.5328, 0.6113], ["O", 0.6604, 0.0123, 0.9721], ["O", 0.6266, 0.0469, 0.5493], ["Zr", 0.3249, 0.1308, 0.658], ["Zr", 0.4757, 0.9089, 0.5794], ["Al", 0.0889, 0.247, 0.7996], ["O", 0.6539, 0.0662, 0.8246], ["Zr", 0.0526, 0.9142, 0.7191], ["O", 0.3509, 0.9458, 0.9752], ["Al", 0.1953, 0.4097, 0.8912], ["O", 0.5781, 0.0631, 0.7434], ["O", 0.5137, 0.9894, 0.6532], ["O", 0.9348, 0.4783, 0.542], ["O", 0.0916, 0.0594, 0.7917], ["O", 0.6114, 0.2133, 0.935], ["O", 0.7568, 0.2357, 0.6895], ["O", 0.444, 0.6681, 0.9758], ["O", 0.0344, 0.8834, 0.9743], ["O", 0.1454, 0.4173, 0.9468], ["O", 0.3386, 0.4507, 0.4597], ["Al", 0.606, 0.5629, 0.5237], ["O", 0.8665, 0.8883, 0.7671], ["O", 0.4778, 0.1587, 0.4618], ["O", 0.1813, 0.3628, 0.7694], ["O", 0.5398, 0.8507, 0.4603], ["O", 0.9476, 0.1594, 0.9751], ["O", 0.1604, 0.7997, 0.7684], ["O", 0.0944, 0.7217, 0.6933], ["O", 0.2593, 0.7514, 0.4625], ["O", 0.1481, 0.6057, 0.5287], ["O", 0.9386, 0.7944, 0.5511], ["O", 0.281, 0.5308, 0.6961], ["O", 0.9006, 0.25, 0.792], ["Zr", 0.0668, 0.717, 0.8885], ["Zr", 0.05, 0.5287, 0.6633], ["O", 0.688, 0.837, 0.5969], ["O", 0.8096, 0.9393, 0.4656], ["O", 0.8295, 0.5812, 0.7417], ["O", 0.8715, 0.6991, 0.8681], ["Zr", 0.8295, 0.9574, 0.5479], ["Al", 0.34, 0.2141, 0.8568], ["Al", 0.2068, 0.9194, 0.8091], ["O", 0.5992, 0.3953, 0.7567], ["O", 0.5331, 0.4153, 0.9682], ["O", 0.5603, 0.3829, 0.5247], ["O", 0.1466, 0.5553, 0.8633], ["Zr", 0.7906, 0.3789, 0.7411], ["O", 0.7549, 0.2831, 0.5999], ["O", 0.4029, 0.7838, 0.7195], ["O", 0.6834, 0.553, 0.5777], ["Zr", 0.6303, 0.0236, 0.8933], ["Zr", 0.5633, 0.2492, 0.5707], ["Zr", 0.9395, 0.2062, 0.6424], ["O", 0.9083, 0.0174, 0.6806], ["O", 0.3591, 0.6035, 0.7764], ["O", 0.7555, 0.2513, 0.4616], ["O", 0.3804, 0.2709, 0.6999]]}, "structure_after_r2scan": {"lattice_angstrom": [[8.708, 4.354, 0.0], [-4.354, 8.708, 0.0], [0.0, 0.0, 29.902]], "sites_fractional": [["Si", 0.9722, 0.9961, 0.4464], ["Si", 0.3283, 0.1067, 0.4404], ["Si", 0.1965, 0.3974, 0.4347], ["Si", 0.48, 0.4923, 0.4308], ["Si", 0.4035, 0.8017, 0.4324], ["Si", 0.6836, 0.8965, 0.4334], ["Si", 0.613, 0.2058, 0.4342], ["Si", 0.9023, 0.3018, 0.4357], ["Si", 0.7812, 0.6016, 0.4439], ["Si", 0.1141, 0.7022, 0.4332], ["C", 0.2534, 0.2457, 0.4017], ["C", 0.3524, 0.9543, 0.4005], ["C", 0.4448, 0.6499, 0.3977], ["C", 0.5493, 0.3484, 0.398], ["C", 0.6512, 0.0507, 0.3989], ["C", 0.7459, 0.7459, 0.4019], ["C", 0.8461, 0.4559, 0.4035], ["C", 0.95, 0.1445, 0.4036], ["C", 0.0509, 0.858, 0.4043], ["C", 0.1526, 0.55, 0.3987], ["Si", 0.1012, 0.1954, 0.3659], ["Si", 0.1993, 0.9055, 0.3652], ["Si", 0.2981, 0.5997, 0.3619], ["Si", 0.3989, 0.2973, 0.3633], ["Si", 0.5005, 0.0015, 0.3632], ["Si", 0.5994, 0.6979, 0.3634], ["Si", 0.7006, 0.4025, 0.3642], ["Si", 0.8024, 0.0988, 0.3641], ["Si", 0.8996, 0.7998, 0.3658], ["Si", 0.997, 0.5019, 0.3649], ["C", 0.15, 0.05, 0.3276], ["C", 0.45, 0.15, 0.3276], ["C", 0.35, 0.45, 0.3276], ["C", 0.65, 0.55, 0.3276], ["C", 0.55, 0.85, 0.3276], ["C", 0.85, 0.95, 0.3276], ["C", 0.75, 0.25, 0.3276], ["C", 0.05, 0.35, 0.3276], ["C", 0.95, 0.65, 0.3276], ["C", 0.25, 0.75, 0.3276], ["Si", 0.0, 0.0, 0.2912], ["Si", 0.3, 0.1, 0.2912], ["Si", 0.2, 0.4, 0.2912], ["Si", 0.5, 0.5, 0.2912], ["Si", 0.4, 0.8, 0.2912], ["Si", 0.7, 0.9, 0.2912], ["Si", 0.6, 0.2, 0.2912], ["Si", 0.9, 0.3, 0.2912], ["Si", 0.8, 0.6, 0.2912], ["Si", 0.1, 0.7, 0.2912], ["C", 0.25, 0.25, 0.2548], ["C", 0.35, 0.95, 0.2548], ["C", 0.45, 0.65, 0.2548], ["C", 0.55, 0.35, 0.2548], ["C", 0.65, 0.05, 0.2548], ["C", 0.75, 0.75, 0.2548], ["C", 0.85, 0.45, 0.2548], ["C", 0.95, 0.15, 0.2548], ["C", 0.05, 0.85, 0.2548], ["C", 0.15, 0.55, 0.2548], ["Si", 0.1, 0.2, 0.2184], ["Si", 0.2, 0.9, 0.2184], ["Si", 0.3, 0.6, 0.2184], ["Si", 0.4, 0.3, 0.2184], ["Si", 0.5, 1.0, 0.2184], ["Si", 0.6, 0.7, 0.2184], ["Si", 0.7, 0.4, 0.2184], ["Si", 0.8, 0.1, 0.2184], ["Si", 0.9, 0.8, 0.2184], ["Si", 1.0, 0.5, 0.2184], ["C", 0.15, 0.05, 0.182], ["C", 0.45, 0.15, 0.182], ["C", 0.35, 0.45, 0.182], ["C", 0.65, 0.55, 0.182], ["C", 0.55, 0.85, 0.182], ["C", 0.85, 0.95, 0.182], ["C", 0.75, 0.25, 0.182], ["C", 0.05, 0.35, 0.182], ["C", 0.95, 0.65, 0.182], ["C", 0.25, 0.75, 0.182], ["Si", 0.0, 0.0, 0.1456], ["Si", 0.3, 0.1, 0.1456], ["Si", 0.2, 0.4, 0.1456], ["Si", 0.5, 0.5, 0.1456], ["Si", 0.4, 0.8, 0.1456], ["Si", 0.7, 0.9, 0.1456], ["Si", 0.6, 0.2, 0.1456], ["Si", 0.9, 0.3, 0.1456], ["Si", 0.8, 0.6, 0.1456], ["Si", 0.1, 0.7, 0.1456], ["C", 0.25, 0.25, 0.1092], ["C", 0.35, 0.95, 0.1092], ["C", 0.45, 0.65, 0.1092], ["C", 0.55, 0.35, 0.1092], ["C", 0.65, 0.05, 0.1092], ["C", 0.75, 0.75, 0.1092], ["C", 0.85, 0.45, 0.1092], ["C", 0.95, 0.15, 0.1092], ["C", 0.05, 0.85, 0.1092], ["C", 0.15, 0.55, 0.1092], ["Si", 0.1013, 0.2017, 0.0732], ["Si", 0.1985, 0.9004, 0.0739], ["Si", 0.2944, 0.5994, 0.0717], ["Si", 0.4026, 0.2995, 0.0705], ["Si", 0.504, 0.9994, 0.0728], ["Si", 0.6003, 0.6985, 0.0744], ["Si", 0.6973, 0.3977, 0.0718], ["Si", 0.7976, 0.1006, 0.0728], ["Si", 0.9017, 0.7996, 0.0735], ["Si", 0.0045, 0.5008, 0.0714], ["C", 0.1508, 0.0507, 0.0385], ["C", 0.4619, 0.1456, 0.0333], ["C", 0.3421, 0.45, 0.0338], ["C", 0.6485, 0.5517, 0.0377], ["C", 0.5509, 0.8458, 0.0382], ["C", 0.8496, 0.9501, 0.0383], ["C", 0.7471, 0.2473, 0.0332], ["C", 0.0545, 0.3492, 0.0347], ["C", 0.9541, 0.6528, 0.0353], ["C", 0.2449, 0.7538, 0.0363], ["Si", 0.9954, 0.0162, 0.0035], ["Si", 0.3066, 0.0832, 0.0036], ["Si", 0.2052, 0.3668, 0.9937], ["Si", 0.4911, 0.5217, 0.003], ["Si", 0.3982, 0.8024, 0.003], ["Si", 0.7064, 0.8794, 0.0044], ["Si", 0.6157, 0.1759, 0.9911], ["Si", 0.9012, 0.3038, 0.0011], ["Si", 0.8018, 0.595, 0.0027], ["Si", 0.0919, 0.7326, 0.9977], ["O", 0.2389, 0.9858, 0.6992], ["O", 0.4719, 0.6626, 0.5345], ["Al", 0.5344, 0.7806, 0.6728], ["Al", 0.9666, 0.6282, 0.5207], ["O", 0.4662, 0.3415, 0.6154], ["Al", 0.4804, 0.7377, 0.7746], ["O", 0.1273, 0.6619, 0.9514], ["O", 0.3986, 0.3459, 0.8884], ["O", 0.4011, 0.0837, 0.5862], ["O", 0.4257, 0.1998, 0.7991], ["O", 0.1939, 0.2765, 0.5437], ["Zr", 0.7061, 0.0193, 0.6953], ["O", 0.4194, 0.7523, 0.6249], ["O", 0.9683, 0.0619, 0.582], ["O", 0.0161, 0.3616, 0.6108], ["O", 0.4789, 0.0684, 0.8694], ["O", 0.0077, 0.0279, 0.4989], ["O", 0.6121, 0.5422, 0.459], ["O", 0.2654, 0.2165, 0.9752], ["Zr", 0.7015, 0.6643, 0.8593], ["O", 0.1754, 0.8571, 0.8606], ["O", 0.7545, 0.7393, 0.9766], ["O", 0.6518, 0.4863, 0.8833], ["O", 0.1878, 0.2386, 0.855], ["O", 0.4196, 0.8914, 0.802], ["Al", 0.7302, 0.6541, 0.6199], ["O", 0.8491, 0.4506, 0.9762], ["Al", 0.2963, 0.7047, 0.5258], ["Al", 0.8482, 0.4283, 0.59], ["Zr", 0.4103, 0.5234, 0.6355], ["O", 0.1654, 0.1407, 0.6287], ["O", 0.0502, 0.3509, 0.4594], ["O", 0.7062, 0.8022, 0.7014], ["Al", 0.1254, 0.4323, 0.5626], ["O", 0.9829, 0.6564, 0.4618], ["O", 0.2965, 0.8704, 0.5485], ["O", 0.781, 0.6254, 0.4993], ["Zr", 0.4071, 0.3675, 0.7521], ["Zr", 0.8992, 0.0216, 0.8163], ["O", 0.0066, 0.3424, 0.695], ["O", 0.8854, 0.5708, 0.6342], ["O", 0.6311, 0.8209, 0.8928], ["Zr", 0.1793, 0.0826, 0.55], ["O", 0.5968, 0.607, 0.658], ["Al", 0.5273, 0.0464, 0.8011], ["Al", 0.2728, 0.6575, 0.7305], ["O", 0.6532, 0.7121, 0.7919], ["O", 0.8773, 0.008, 0.8808], ["Al", 0.5594, 0.3701, 0.9139], ["O", 0.248, 0.0647, 0.4837], ["Al", 0.7855, 0.7234, 0.7488], ["O", 0.2135, 0.5176, 0.6102], ["O", 0.6622, 0.0097, 0.9726], ["O", 0.6426, 0.0312, 0.549], ["Zr", 0.3463, 0.107, 0.6579], ["Zr", 0.4923, 0.8893, 0.5783], ["Al", 0.1198, 0.2247, 0.7979], ["O", 0.6955, 0.0464, 0.825], ["Zr", 0.0763, 0.8905, 0.7183], ["O", 0.3526, 0.9432, 0.9757], ["Al", 0.2175, 0.3908, 0.8902], ["O", 0.6014, 0.0334, 0.7473], ["O", 0.5377, 0.971, 0.6545], ["O", 0.9489, 0.4623, 0.5422], ["O", 0.1237, 0.0372, 0.7909], ["O", 0.6315, 0.2111, 0.9351], ["O", 0.7807, 0.2135, 0.6907], ["O", 0.4456, 0.6636, 0.976], ["O", 0.0375, 0.8811, 0.9754], ["O", 0.1592, 0.4132, 0.9446], ["O", 0.341, 0.4494, 0.4594], ["Al", 0.6167, 0.5468, 0.5238], ["O", 0.8936, 0.8665, 0.7675], ["O", 0.4781, 0.157, 0.4614], ["O", 0.2111, 0.341, 0.768], ["O", 0.5424, 0.8486, 0.4605], ["O", 0.9478, 0.1569, 0.9758], ["O", 0.1865, 0.7762, 0.768], ["O", 0.1171, 0.6983, 0.6932], ["O", 0.2639, 0.7481, 0.4627], ["O", 0.1605, 0.5892, 0.5279], ["O", 0.951, 0.7795, 0.5503], ["O", 0.3051, 0.5085, 0.6945], ["O", 0.9323, 0.2252, 0.7918], ["Zr", 0.0893, 0.6967, 0.8863], ["Zr", 0.0686, 0.5087, 0.6627], ["O", 0.7014, 0.8166, 0.5954], ["O", 0.8138, 0.9356, 0.4656], ["O", 0.8568, 0.56, 0.7413], ["O", 0.8959, 0.6862, 0.8637], ["Zr", 0.844, 0.944, 0.547], ["Al", 0.3694, 0.2005, 0.8548], ["Al", 0.2356, 0.8954, 0.8082], ["O", 0.629, 0.371, 0.7579], ["O", 0.5312, 0.404, 0.9692], ["O", 0.5718, 0.3672, 0.5241], ["O", 0.1745, 0.537, 0.8617], ["Zr", 0.8199, 0.3562, 0.7418], ["O", 0.7696, 0.2637, 0.6], ["O", 0.4261, 0.7629, 0.7188], ["O", 0.6986, 0.5329, 0.5773], ["Zr", 0.67, 0.0181, 0.8945], ["Zr", 0.5791, 0.2335, 0.5705], ["Zr", 0.9598, 0.1844, 0.6428], ["O", 0.9314, 0.9961, 0.6812], ["O", 0.3879, 0.5805, 0.7751], ["O", 0.7572, 0.2502, 0.4608], ["O", 0.4102, 0.2451, 0.6991]]}, "definitions": "The barrier for holes is the channel's valence edge less the insulator's, and that for electrons is the insulator's conduction edge less the channel's. By our own rule, the glass's valence edge passes over one filled level for every 20 anions, which in oxides usually puts it 0.2 to 0.7 eV under the highest, and with nitrogen can put it further. Its conduction edge passes over up to as many empty levels that are spread over fewer than ten atoms.", "run_times": ["r²SCAN and HSE06 on the channel's crystal in our DFT code (8 atoms): 9 s on 16 vCPUs (AMD EPYC).", "melt, quench and vibrations of the glass with PET-MAD, 6 runs (110 atoms): 1,083 to 4,447 s each on 4 vCPUs (AMD EPYC, Intel Xeon).", "r²SCAN relaxation of the glass in our DFT code, 6 runs (110 atoms): 102 to 348 s each on 16 vCPUs (AMD EPYC, Intel Xeon).", "levels of the glass in our DFT code, once with HSE06 and twice with dielectric-dependent PBE0, 6 runs (110 atoms): 188 to 1,112 s each on 16 vCPUs (AMD EPYC, Intel Xeon).", "melt and quench of the insulator on the channel with PET-MAD, 10 runs (238 atoms): 722 to 1,669 s each on 16 vCPUs (AMD EPYC, Intel Xeon).", "r²SCAN relaxation of the stack in our DFT code, 10 runs (238 atoms): 78 to 240 s each on 16 vCPUs (AMD EPYC, Intel Xeon)."]}